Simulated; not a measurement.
{"formula": "Tl4HgBr6", "space_group": "P4/mnc", "property": "orbital make-up of the electronic states", "method": {"name": "r²SCAN+rVV10, with Löwdin's projections of the states", "program": "our DFT code", "known_error": "In our tests on 61 crystals, our DFT code and VASP agreed within 0.05 eV on a centre and 1 point on a share nine times in ten, but another choice of orbitals often changes a share by 10 to 60% of itself, and typically moves a centre by 0.1 eV, or by 0.3 for an early metal's d and 0.7 for a metal's p."}, "notes": ["Our DFT code projects the states on free atoms' orbitals, made orthogonal by Löwdin's method, and our own script averages over energy, so counts and shares are approximate.", "A shell's centre is the mean energy of the middle 80% of its filled states, over all its element's atoms, and its marks are the means around their 10% and 90% points. Its count includes its share of the bonds, so a formally empty shell has one too.", "Energies are from the valence-band top, and states are counted down to −17 eV. A shell may have gaps between its marks, so its centre is a mean and needn't be a level. Weight in a distant band can pull a mark far out, and the centre too.", "The shares of the highest filled and the lowest empty state are means over any states that are degenerate with them. Those within 0.3 eV can differ, since a flatter band nearby can outweigh that state.", "These states are calculated without spin–orbit coupling, which would split Br 4p, Hg 5d and Tl 6p.", "The remaining notes are on the crystal's structure and ground state.", "Without spin–orbit coupling, the gap in r²SCAN+rVV10 of a halide of Tl or Pb is typically about 10% too narrow."], "caution": "Some of these results are doubtful; see the notes after them.", "values": {"filled_shells": {"Tl 6s": {"electrons_per_atom": 1.9, "centre_eV": -3.63, "lower_mark_eV": -5.1, "upper_mark_eV": -0.6}, "Tl 6p": {"electrons_per_atom": 0.9, "centre_eV": null, "lower_mark_eV": null, "upper_mark_eV": -1.3}, "Hg 5d": {"electrons_per_atom": 9.9, "centre_eV": -6.28, "lower_mark_eV": -6.8, "upper_mark_eV": -5.1}, "Br 4p": {"electrons_per_atom": 5.4, "centre_eV": -1.84, "lower_mark_eV": -4.1, "upper_mark_eV": -0.7}}, "shares_within_0.3_eV_of_the_valence_band_top_percent": {"Br 4p": 68, "Tl 6s": 29, "Tl 6p": 2, "the rest": 1}, "shares_within_0.3_eV_of_the_conduction_band_bottom_percent": {"Br 4p": 38, "Tl 6p": 4, "Hg 5d": 1, "Tl 6s": 1, "the rest": 57}, "shares_of_the_highest_filled_state_percent": {"Br 4p": 68, "Tl 6s": 29, "Tl 6p": 3}, "shares_of_the_lowest_empty_state_percent": {"Br 4p": 36, "Hg 5d": 1, "the rest": 62}}, "structure": {"cell": {"a": 8.805, "c": 8.795}, "sites": [["Tl", "8g", 0.1457, 0.6457, 0.25], ["Hg", "2a", 0, 0, 0], ["Br", "4e", 0, 0, 0.2899], ["Br", "8h", 0.1443, 0.3199, 0]], "relaxed_in": "r²SCAN+rVV10", "starting_structure": "a measured one from the Crystallography Open Database"}, "ground_state": {"method": "r²SCAN+rVV10", "program": "our DFT code", "energy_above_hull_meV_per_atom": 0, "magnetic_order": "none"}, "notes_on_the_results": {"notes": ["Part of Tl 6p lies far down, among the s bands, which pull its lower mark down to −14.2 eV, and can pull its centre too, which comes out at −4.44 eV, so neither is given as a value.", "The rest of the states lies in shells that aren't named, such as most elements' outer s, or in no orbital, as between the atoms. At the conduction-band bottom it is so large that the named shells are a poor description. Most metals' empty p shells aren't projected on, so their neighbours' counts and shares take in part of that weight."]}, "run_times": {"this_property": ["Our DFT code, r²SCAN+rVV10 single point with density of states (22 atoms, 3×3×3 k-mesh, 7×7×7 k-mesh for the density of states): 53 s on 16 vCPUs (AMD EPYC)."]}}